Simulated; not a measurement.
{"formula": "LaMnSb3", "space_group": "Pbcm", "property": "Mössbauer parameters", "of": {"nucleus": "121Sb"}, "method": {"name": "r²SCAN+rVV10", "program": "dft", "known_error": "In our tests its isomer shifts missed 16 measured ones by 0.5 mm/s on average, and its quadrupole couplings missed 83 measured ones of various elements, three of them Sb's, by 10% in the median."}, "notes": ["The parameters are for atoms at rest. Velocities are for the γ ray of 37.13 keV. The coupling is eQVzz, for the ground level's tabulated quadrupole moment Q of −543 mb (Stone, IAEA, INDC(NDS)-0833, 2021). A site's number counts its element's sites in the structure's order.", "The hyperfine field rests on the calculated magnetic order, leaves out its orbital and dipolar parts, and isn't given as a value. At Sb in Pd₂MnSb it was 15% too large (Phys. Rev. C 13, OSTI 7362589).", "The isomer shift is against InSb, from the density at the nucleus by a straight line that is fitted to the measured shifts of 16 sites. In our tests that line put InSb itself at +0.47 mm/s, and not at zero. How well it ranks similar crystals hasn't been tested.", "Spin–orbit coupling is left out, which can move the gradients at and beside Sb. In our tests it moved some heavy elements' by next to nothing, and Bi's in Bi₂Se₃ by over half.", "The gradients are those of the magnetic state, whose order, uneven filling of the orbitals or slight distortion can give a site a gradient or an asymmetry that the structure's symmetry forbids.", "The remaining notes are on the crystal's structure and ground state.", "r²SCAN+rVV10 can give a metal moments that are too large, or that the real one lacks, and can choose the wrong order."], "caution": "The crystal's structure or ground state is in some doubt; see the notes after the results.", "structure": {"cell": {"a": 13.378, "b": 6.277, "c": 6.193}, "sites": [["La", "4d", 0.1903, 0.0047, 0.25], ["Mn", "4c", 0.5884, 0.25, 0], ["Sb", "4c", 0.9985, 0.25, 0], ["Sb", "4d", 0.2795, 0.5083, 0.25], ["Sb", "4d", 0.4352, 0.1059, 0.25]], "relaxed_in": "r²SCAN+rVV10", "starting_structure": "a calculated one from the Open Quantum Materials Database"}, "values": {"sites": {"Sb1": {"isomer_shift_mm_per_s": -1.01, "quadrupole_coupling_mm_per_s": 17.24, "Vzz_1e21_V_per_m2": -39.3, "asymmetry": 0.03, "Vzz_axis": "along a", "contact_hyperfine_field_T": null}, "Sb2": {"isomer_shift_mm_per_s": 0.49, "quadrupole_coupling_mm_per_s": -5.55, "Vzz_1e21_V_per_m2": 12.7, "asymmetry": 0.64, "Vzz_axis": "at 76° to its shortest bond (to Mn)", "contact_hyperfine_field_T": null}, "Sb3": {"isomer_shift_mm_per_s": -0.99, "quadrupole_coupling_mm_per_s": -5.09, "Vzz_1e21_V_per_m2": 11.6, "asymmetry": 0.8, "Vzz_axis": "at 77° to its shortest bond (to Mn)", "contact_hyperfine_field_T": null}}, "mean_isomer_shift_mm_per_s": -0.51}, "ground_state": {"method": "r²SCAN+rVV10", "program": "dft", "energy_above_hull_meV_per_atom": 11, "magnetic_order": "ferromagnetic", "kind_of_order_is_decided_in_this_method": false}, "notes_on_the_results": {"notes": ["At Sb1 the calculation gives a contact hyperfine field of +1.8 T, counted as positive along the crystal's net spin moment.", "At Sb2 the calculation gives a contact hyperfine field of −4.3 T, counted as positive along the crystal's net spin moment.", "At Sb3 the calculation gives a contact hyperfine field of +31.8 T, counted as positive along the crystal's net spin moment.", "By Löwdin's projections, Sb1's valence shell holds 1.65 s and 3.40 p electrons, of which the p orbital along the axis of Vzz holds 1.38 electrons, and the two across it 1.01 each on average; Sb2's valence shell holds 1.63 s and 3.77 p electrons, of which the p orbital along the axis of Vzz holds 1.17 electrons, and the two across it 1.30 each on average; Sb3's valence shell holds 1.75 s and 3.55 p electrons, of which the p orbital along the axis of Vzz holds 1.10 electrons, and the two across it 1.23 each on average. These counts move charge from anions to cations, so they compare only between sites with like neighbours, and to about 0.03 electron. In our tests such counts followed large changes of a gradient, but not always those of about 10%. In a few test crystals an s electron was worth about −19 mm/s of shift, and a p electron +1.", "The remaining notes are on the crystal's structure and ground state.", "The magnetic order is undecided, since the lowest states are too close to rank with confidence."]}, "run_times": {"this_property": ["r²SCAN+rVV10 single point with electric field gradients, 2 runs (20 atoms, spin-polarised): 98 s (180 k-points) and 3.2 min (360 k-points) on 16 vCPUs (Intel Xeon).", "r²SCAN+rVV10 single point (20 atoms, 160 k-points, spin-polarised): 1.8 min on 16 vCPUs (Intel Xeon).", "Together these used 1.8 vCPU-hours."]}}